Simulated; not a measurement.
{"formula": "Zn2TiO4", "space_group": "P4_322", "property": "core-level binding energy in X-ray photoemission", "of": {"line": "O 1s"}, "method": {"name": "HSE06 without the valence electrons' spin–orbit coupling, with a core electron taken out of one atom in a supercell of 56 atoms, and the valence electrons relaxed (ΔSCF)", "program": "dft", "known_error": "In our tests without moments, this calculation in HSE06 missed 25 measured lines of B to Ti by 0.45 eV on average, mostly on the low side."}, "notes": ["The hole leaves the supercell charged. The DFT code adds 0.50 eV for its periodic images, with the electrons' permittivity of 4.8 to 4.9 that it gives in r²SCAN.", "Counted from the valence band's top, an energy tells as much of that top as of the atom's charge, and a spectrum that is counted from the Fermi level would lie higher.", "The sites of O are numbered as the structure lists them, and a value without a site is the mean over its atoms.", "The energies are the calculation's own, with no measured line to set their scale. In the supercell, the DFT code's search for a lower state of the electrons was off. Satellites, vibrations and surfaces are left out.", "The remaining notes are on the crystal's structure and ground state.", "The gap in r²SCAN is typically 20 to 30% too narrow, by our tests."], "structure": {"cell": {"a": 6, "c": 8.38}, "sites": [["Zn", "4a", 0, 0.2432, 0], ["Zn", "4c", 0.2533, 0.2533, 0.625], ["Ti", "4b", 0.5, 0.2377, 0], ["O", "8d", 0.0244, 0.2647, 0.2502], ["O", "8d", 0.2651, 0.4845, 0.0168]], "relaxed_in": "r²SCAN", "starting_structure": "a measured one from the Crystallography Open Database"}, "values": {"binding_energy_from_the_valence_band_top_eV": 526.75, "binding_energy_from_the_valence_band_top_by_site_eV": {"O1": 526.75, "O2": 526.75}, "counted_from": "the valence band's top"}, "ground_state": {"method": "r²SCAN", "program": "dft", "energy_above_hull_meV_per_atom": 12, "magnetic_order": "none"}, "notes_on_the_results": {"notes": ["The same calculation in plain r²SCAN gives a mean of 528.29 eV. Part of that difference is the core's own, and alike in all of the element's crystals."]}, "run_times": {"this_property": ["HSE06 single point (28 atoms, 18 k-points): 41 s on 16 vCPUs (AMD EPYC).", "r²SCAN DFPT permittivity and Born charges with their ground state (28 atoms, 64 k-points, 64-point k-mesh for the field's response in a reduced basis): 2.9 min on 16 vCPUs (AMD EPYC).", "pydefect, image-charge correction: 2 s on 4 vCPUs (Intel Xeon).", "HSE06 ΔSCF core-level binding energy from a ground state and a spin-polarised core-hole run, 2 runs (56 atoms, 9 k-points): 15 to 17 min each on 16 vCPUs (AMD EPYC).", "r²SCAN single point (28 atoms, 18 k-points): 6 s on 4 vCPUs (AMD EPYC).", "r²SCAN ΔSCF core-level binding energy from a ground state and a spin-polarised core-hole run, 2 runs (56 atoms, 9 k-points): 36 to 47 s each on 16 vCPUs (AMD EPYC).", "Together these used 9.8 vCPU-hours."]}}